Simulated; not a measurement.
{"material": "amorphous As₄₆Se₁₉Te₁₉S₁₆", "family": "infrared chalcogenide glasses", "design": {"base": "As", "second": "S", "second_percent": 16, "third": "Te", "third_percent": 19, "fourth": "Se", "fourth_percent": 19}, "nominal_atomic_percent": {"As": 46.0, "S": 16.0, "Se": 19.0, "Te": 19.0}, "method": "One cell of this glass, which learned potentials quenched from the melt and DFT then relaxed. One cell's values scatter about the glass's. The melts were cooled under a load, which was chosen to bring six trial glasses near their measured densities. So fast a quench leaves more disorder than a real glass has, and the composition may really crystallise or unmix. VASP then calculated the cells in r²SCAN+rVV10 at one k-point, without spin. A cell counts as relaxed if no force is over 0.15 eV/Å. A learned potential proposes how the ions follow a strain or a field, and directions in which it slides are pinned. That can leave one cell's modulus a fifth too high. The moduli are Voigt's averages, an upper bound. Neighbours are counted within 0.4 Å of the sum of their covalent radii but not across four-membered rings, and their means are over the atoms. The mean bond length averages each kind of bond's median. The formation energy is from the elements' crystals and molecules, whose runs had their own cutoff and k-meshes, with no correction. The electrons' responses are plain r²SCAN's. The spectrum is of independent electrons on a finer mesh, with the empty bands raised by HSE06's shift. Tauc's line is fitted where α is 100,000 to 400,000 per cm. The index is at 1550 nm, from that spectrum alone. The index leaves out the defects' absorption, below the Tauc gap or under 0.25 eV in r²SCAN. A nearly gapless cell's index can be a fifth from the others'.", "check_against_measurements": {"summary": "Against measurements on chalcogenide films and glasses, this method's mean error, and its root-mean-square error in a change, were: density 3% low and 4% (32 cases, and 1 with no value); Young's modulus 14% low and 20% (32 cases); index 7% high and 11% (18 cases); dielectric constant κ 4% high and 24% (8 cases, and 2 with no value); Tauc gap 22% low and 29% (27 cases). Over amorphous materials of all sorts, they were 1% high and 2% for 50 bond lengths, and 1% high and 13% for 53 coordination numbers. Between like materials the Tauc gap did no better than predicting no change. There were too few cases to judge dielectric constant κ. No formation energy or thermal conductivity was compared.", "properties": {"density": {"bar": "met", "least_change_taken_as_resolved": "10%"}, "Young's modulus": {"bar": "missed, with an error in a change of 20%, against a bar of 13% and 44% for predicting no change", "least_change_taken_as_resolved": "22%"}, "refractive index": {"bar": "missed, with an error in a change of 11%, against a bar of 3.5% and 22% for predicting no change", "least_change_taken_as_resolved": "13%"}, "mean bond length": {"bar": "missed, with an error in a change of 2.7% among films, against a bar of 2% and 22% for predicting no change", "least_change_taken_as_resolved": "4%"}, "mean coordination number": {"bar": "missed, with an error in a change of 13% (15% among films), against a bar of 10% and 69% for predicting no change", "least_change_taken_as_resolved": "17%"}}, "failed": {"Tauc gap, between like materials": "an error in a change of 29%, against a bar of 9% and 24% for predicting no change"}}, "atoms_in_the_cell": {"As": 46, "S": 16, "Se": 19, "Te": 19}, "density_g_per_cm3": 4.561, "youngs_modulus_gpa": 19.718, "mean_coordination": 2.48, "mean_bond_length_angstrom": 2.475, "formation_energy_ev_per_atom": 0.019, "bulk_modulus_gpa": 17.218, "shear_modulus_gpa": 7.531, "failures": [], "structure_from_the_learned_potential": {"cubic_cell_side_angstrom": 14.124, "positions_angstrom": {"As": [[12.09, 5.404, 7.558], [11.354, 8.723, 6.746], [6.051, 5.13, 12.38], [5.347, 13.144, 12.795], [1.36, 5.661, 0.504], [4.792, 13.482, 4.628], [7.986, 10.545, 3.376], [0.408, 10.018, 2.957], [0.329, 6.521, 2.631], [7.954, 5.574, 5.939], [8.522, 2.88, 3.123], [9.481, 5.733, 11.16], [7.831, 0.951, 8.615], [5.667, 10.64, 10.505], [5.011, 2.323, 9.885], [12.666, 0.204, 12.987], [5.201, 2.61, 5.946], [6.249, 13.058, 10.487], [13.988, 7.535, 13.923], [10.801, 13.308, 4.365], [3.349, 1.385, 4.761], [7.353, 7.472, 8.879], [12.326, 7.517, 10.74], [9.063, 2.411, 7.011], [0.656, 9.191, 6.687], [7.353, 13.528, 1.872], [8.228, 2.549, 10.536], [2.642, 9.446, 10.055], [5.571, 7.597, 12.122], [7.531, 6.948, 2.384], [9.543, 10.783, 8.147], [9.908, 14.101, 9.492], [13.248, 3.424, 0.464], [2.066, 7.8, 8.124], [9.003, 10.183, 1.084], [13.71, 11.454, 11.829], [1.909, 1.376, 12.0], [3.095, 11.693, 4.961], [4.947, 13.07, 2.209], [13.014, 9.696, 8.354], [13.904, 11.969, 5.709], [3.513, 6.915, 0.674], [10.904, 2.091, 2.615], [10.746, 6.426, 3.809], [12.41, 11.08, 2.108], [2.114, 0.962, 1.503]], "S": [[3.356, 7.172, 12.572], [6.312, 1.938, 11.689], [11.441, 6.018, 12.257], [11.053, 2.783, 0.472], [9.65, 1.086, 11.495], [8.057, 8.422, 4.085], [9.963, 4.705, 5.203], [7.645, 4.103, 7.604], [9.539, 5.942, 1.967], [2.965, 2.059, 13.844], [4.06, 10.756, 8.924], [0.238, 7.861, 11.719], [14.094, 1.843, 1.859], [10.495, 7.036, 8.012], [11.234, 11.102, 4.066], [3.515, 2.28, 2.683]], "Se": [[1.799, 12.838, 6.67], [12.866, 13.483, 10.746], [7.609, 8.386, 0.448], [8.342, 4.976, 13.131], [12.608, 4.995, 3.01], [13.66, 6.154, 9.273], [8.024, 1.277, 4.851], [8.957, 12.544, 6.758], [7.474, 12.574, 13.793], [1.698, 12.077, 2.994], [5.112, 7.097, 9.79], [13.296, 7.578, 5.684], [0.424, 12.937, 13.65], [10.715, 13.907, 1.998], [12.576, 11.973, 7.717], [13.649, 2.366, 12.314], [4.351, 10.953, 12.57], [13.133, 14.056, 4.764], [1.229, 11.447, 10.102]], "Te": [[4.277, 8.191, 6.68], [9.301, 11.796, 10.629], [3.262, 7.939, 4.178], [1.347, 9.612, 0.521], [1.508, 3.104, 8.156], [3.893, 14.069, 9.687], [5.199, 4.818, 0.706], [7.186, 9.83, 7.662], [2.033, 5.416, 4.343], [3.68, 4.45, 7.144], [5.431, 10.518, 2.545], [7.27, 1.866, 1.062], [11.252, 8.821, 1.462], [11.3, 3.375, 9.131], [14.002, 3.31, 5.842], [5.888, 4.644, 4.406], [2.943, 3.611, 11.002], [8.612, 8.267, 11.054], [12.351, 1.487, 7.184]]}}, "structure_relaxed_by_dft": {"cubic_cell_side_angstrom": 14.211, "positions_angstrom": {"As": [[12.121, 5.465, 7.599], [11.407, 8.757, 6.76], [6.044, 5.158, 12.476], [5.331, 13.207, 12.885], [1.312, 5.695, 0.531], [4.878, 13.514, 4.678], [8.009, 10.605, 3.424], [0.419, 10.075, 2.911], [0.388, 6.528, 2.728], [8.065, 5.574, 5.936], [8.596, 2.904, 3.084], [9.479, 5.784, 11.261], [7.886, 0.916, 8.584], [5.701, 10.735, 10.572], [5.043, 2.318, 9.963], [12.739, 0.314, 13.056], [5.247, 2.663, 6.051], [6.259, 13.171, 10.571], [14.046, 7.593, 14.032], [10.944, 13.423, 4.416], [3.424, 1.356, 4.829], [7.332, 7.564, 8.964], [12.388, 7.467, 10.79], [9.134, 2.411, 6.974], [0.644, 9.253, 6.746], [7.388, 13.539, 1.875], [8.234, 2.504, 10.538], [2.577, 9.549, 10.179], [5.595, 7.614, 12.302], [7.625, 7.03, 2.354], [9.612, 10.782, 8.074], [10.011, 14.166, 9.401], [13.325, 3.556, 0.496], [2.039, 7.887, 8.249], [9.114, 10.288, 1.166], [13.815, 11.58, 11.937], [1.871, 1.357, 12.163], [3.131, 11.729, 4.947], [4.954, 13.099, 2.236], [13.042, 9.772, 8.371], [14.02, 12.05, 5.744], [3.51, 6.922, 0.709], [10.978, 2.071, 2.661], [10.827, 6.462, 3.796], [12.492, 11.182, 2.141], [2.11, 1.062, 1.586]], "S": [[3.37, 7.128, 12.691], [6.357, 1.886, 11.772], [11.467, 6.017, 12.341], [11.14, 2.84, 0.544], [9.759, 1.084, 11.425], [8.134, 8.45, 4.084], [10.068, 4.687, 5.193], [7.734, 4.127, 7.608], [9.644, 5.977, 1.947], [2.92, 2.142, 13.971], [4.058, 10.766, 8.997], [0.187, 7.894, 11.822], [14.209, 2.043, 1.934], [10.517, 7.091, 8.083], [11.332, 11.213, 4.13], [3.663, 2.218, 2.752]], "Se": [[1.852, 12.869, 6.709], [12.947, 13.591, 10.847], [7.733, 8.494, 0.451], [8.35, 5.002, 13.241], [12.703, 5.025, 3.056], [13.737, 6.1, 9.349], [8.017, 1.351, 4.845], [9.034, 12.598, 6.72], [7.483, 12.617, 13.852], [1.682, 12.162, 3.002], [5.106, 7.272, 9.939], [13.385, 7.607, 5.753], [0.348, 13.092, 13.786], [10.782, 13.971, 2.028], [12.682, 12.075, 7.759], [13.813, 2.471, 12.381], [4.341, 11.008, 12.622], [13.318, 14.173, 4.818], [1.213, 11.578, 10.185]], "Te": [[4.191, 8.398, 6.773], [9.454, 11.835, 10.514], [3.241, 7.845, 4.291], [1.339, 9.673, 0.47], [1.518, 3.126, 8.166], [3.983, 14.144, 9.596], [5.215, 4.841, 0.731], [7.182, 9.937, 7.741], [2.139, 5.262, 4.275], [3.69, 4.517, 7.214], [5.464, 10.542, 2.547], [7.37, 1.775, 1.046], [11.355, 8.897, 1.51], [11.295, 3.41, 9.084], [14.071, 3.425, 5.887], [5.97, 4.623, 4.457], [2.974, 3.53, 11.064], [8.589, 8.329, 11.135], [12.433, 1.538, 7.139]]}}, "run_times": ["melt and quench on a learned NEP in LAMMPS, and an anneal on PET-MAD-S 1.6, 6 runs (100 atoms): 1,164 to 1,198 s each on 4 vCPUs (AMD EPYC).", "r²SCAN+rVV10 relaxation in VASP, 6 runs (100 atoms): 826 to 1,641 s each on 16 vCPUs (AMD EPYC).", "r²SCAN response to a field in VASP, 4 runs (100 atoms): 2,037 to 7,406 s each on 16 vCPUs (AMD EPYC).", "r²SCAN+rVV10 force constants in VASP, 4 runs (100 atoms): 490 to 729 s each on 16 vCPUs (AMD EPYC, Intel Xeon).", "r²SCAN+rVV10 elastic constants in VASP, 6 runs (100 atoms): 923 to 1,245 s each on 16 vCPUs (AMD EPYC).", "HSE06 levels in VASP, 4 runs (100 atoms): 208 to 259 s each on 16 vCPUs (AMD EPYC).", "r²SCAN optical spectrum in VASP, 4 runs (100 atoms): 565 to 2,034 s each on 16 vCPUs (AMD EPYC, Intel Xeon)."]}